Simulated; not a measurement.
{"step": "Ru(dmbd)(CO)3* → Ru(dmbd)(CO)2* + CO*", "covered_by": "O*, 10 in the cell, or 5.9 a nm²", "abbreviations": {"dmbd": "2,3-dimethylbutadiene, C6H10"}, "face": "Ru(10-15)", "about": "Part of a network of reactions for the thermal atomic layer deposition of Ru on itself. The slab was cut from the crystal at rev-vdW-DF2's lattice (a = 2.711, c = 4.276 Å), and is 7.2 Å thick, with its lowest 50% of atoms held. It has narrow (0001) terraces, between steps of both close-packed sorts. In rev-vdW-DF2's tests of this slab with Cl, CO and an adatom, a finer k-mesh than the energies' moved an energy of adsorption by up to 0.01 eV (0.6%), a wider cell (where the site was the same) by 0.01 eV (0.6%), and more held layers by 0.13 eV (7.0%), where the percentages are of those energies' mean size.", "method": "Plane-wave PAW DFT in our DFT code. rev-vdW-DF2 made the structures and vibrations, from starts that learned potentials proposed, and r²SCAN+rVV10, optB88-vdW and RPBE are single points on those structures. optB88-vdW is close kin to rev-vdW-DF2, so their agreement shows little. RPBE has no dispersion, so it binds large fragments too weakly, to the slab and to each other. A star marks what is adsorbed. Energies are electronic, with no zero-point energy unless they say so. PET-MAD ran with D3 dispersion. The slab is Ru100, with its lowest 50 atoms held, in a cell of 1.69 nm² by 25 Å, with a dipole correction. Its k-mesh is 2×2 shifted for structures and 2×2 shifted for energies, which are extrapolated from a Gaussian smearing of 0.2 eV. Each energy had a search for lower electronic states. rev-vdW-DF2's also tested for a magnet, and the other methods have spin only where it found one. In a bond or a structure the slab's atoms are marked (s) and the layer's (l), and z is from the slab's highest atom under the layer alone. Atoms count as bonded within 1.22 times the sum of their covalent radii plus 0.1 Å, and hollows of different stacking aren't told apart. Wavenumbers are with the slab held still, so by the reduced mass the stretch of a bond to one of its atoms is too low, by up to about half where that atom is much the lighter. The layer is held still too, so the stretch of a heavy atom's bond to one of its light atoms can be several times too low. The layer's copies are spectators, and whatever the equation names is added to them. Every structure has that same count, which stay whole on the slab but are arranged anew, and its energy is taken against the layer alone, as its own search arranged it, which needn't be the lowest way. What is added can squeeze the spectators into the rest of a small cell, which can cost more than on a wide face at this coverage. Only a metal atom that is added, bare or in a complex, may bond to spectators, and not if one of its ligands is their like. Any other bond to one counts as another species, and so as another step. Whether such a layer would form, or last at a process's temperature, isn't tested here. Each reactant and product is at its lowest found, in a cell of its own with the whole layer. But Ru(dmbd)(CO)3* was sought by landing the free molecule, so a lower form may lie behind a barrier. A path may pass through such a form, and the values still count from the given one.", "the_layer_alone_in_rev-vdW-DF2": {"copies_by_their_bonds": {"O to 3 Ru": 8, "O to 2 Ru": 2}}, "search": "The learned potential PET-MAD began 18 scans and 40 guesses with the bonds half made, tried tops in 80 further arrangements of the spectators, and refined the lowest. A further search put DFT's top on the clean face among the spectators. DFT tried only the lowest few paths, and a lower one may exist. Moves between sites, of the spectators too, are taken to be faster than the step.", "known_errors": ["Against 15 barriers of small molecules on Ru, Rh, Ir and NiAl, derived from measurements (three are those of functionals that match molecular beams, one of them RPBE), the mean absolute error was 0.41 eV (46% of the mean size) in rev-vdW-DF2, 0.50 (55%) in r²SCAN+rVV10, 0.35 (39%) in optB88-vdW and 0.16 (18%) in RPBE. On average rev-vdW-DF2 put the 7 from the gas 0.56 eV (77%) too low, the 5 splittings on the surface 0.29 eV (31%) too low and the 3 recombinations 0.28 eV (22%) too high. In rev-vdW-DF2, 29 differences between them of over 0.2 eV (0.87 on average) were 58% off, and 86% had the right sign. So rev-vdW-DF2 missed our pass mark (0.2 eV and 25%, with differences under 50% off and 85% right in sign). RPBE met it. Trends between faces are barely tested. No measured case had a halogen, a precursor or a large ligand, or was on Mo or a silicide.", "In all 26 whole reactions that were checked against tabulated enthalpies (of metal halides, carbonyls and RuO₄), all four methods put the way from the gaseous precursor to the film too far uphill, by a mean 1.6 to 1.9 eV a molecule (47% to 57% of the mean size). Their spread doesn't show this error, and how it's shared among the steps is unknown.", "That check is of clean faces. Among spectators only two values were checked, water's binding among O on Ru and CO's barrier to burning among O on Rh (with 0.44 of a layer, against the measured 0.5), and the mean absolute error was 0.18 eV (20% of the mean size) in rev-vdW-DF2, 0.33 (37%) in r²SCAN+rVV10, 0.18 (21%) in optB88-vdW and 0.27 (30%) in RPBE. These are too few for a pass.", "A lower arrangement may exist. A fragment that is no step's reactant has seldom had such a start.", "Of 161 random states and tops on covered faces, a search twice as long from another seed found one lower by over 0.1 eV for 29 (18%), by 1.12 eV at most, and only a higher one for 25. It found one for 1 of the 2 that had none.", "In 14 random cases with no spin in the narrower cells, VASP's r²SCAN+rVV10 gave the saddles' heights over their two ends within 0.008 eV of this program's on average (1.0% of their mean size), and 0.04 eV at worst."], "outcome": "The top is a saddle that was converged on DFT's forces, with a negative curvature along its mode. DFT relaxations from its two sides gave the structures before and after it. Those could stop at 0.05 eV/Å, so either may be a shelf and no true minimum.", "top_above_the_reactants_eV": {"covered": {"rev-vdW-DF2": 0.1, "r²SCAN+rVV10": 0.08, "optB88-vdW": 0.12, "RPBE": 0.11, "range": "0.04 eV, 39% of their mean size (0.04 eV without RPBE)"}, "clean": {"rev-vdW-DF2": 0.03, "r²SCAN+rVV10": -0.04, "optB88-vdW": 0.09, "RPBE": 0.25}}, "top_above_the_free_molecule_eV": {"covered": {"rev-vdW-DF2": -3.14, "r²SCAN+rVV10": -3.76, "optB88-vdW": -3.01, "RPBE": -0.13, "range": "3.63 eV, 145% of their mean size (0.75 eV without RPBE)", "signs": "agree"}, "clean": {"rev-vdW-DF2": -4.82, "r²SCAN+rVV10": -5.64, "optB88-vdW": -4.58, "RPBE": -1.64}}, "rise_of_the_top_from_the_clean_face_eV": {"rev-vdW-DF2": 1.69, "r²SCAN+rVV10": 1.88, "optB88-vdW": 1.57, "RPBE": 1.51, "range": "0.37 eV, 22% of their mean size (0.31 eV without RPBE)", "signs": "agree"}, "entrance": "PET-MAD pressed the molecule through the layer onto the slab and lifted it off in several ways, and DFT relaxed only the highest point of the lowest one or two, with the height of its centre held and springs that keep its bonds from stretching far, which can raise it. A point whose layer then moved by over 0.8 Å is passed over, so the easiest way in may be lower. It lay 2.5 Å from the slab, and at -0.66 eV against the free molecule in rev-vdW-DF2. So no clear barrier over the gas was seen, but the potential may hide one further in. The layer moved by up to 0.3 Å in that relaxation, so a point further in may lie higher.", "rates": {"about": "By transition-state theory, at kT/h over the highest in free energy of the top and the two sides, with no tunnelling, diffusion or count of equivalent paths. Where two fragments meet, a constant is per site, and is to be multiplied by both coverages. The adsorbate's atoms vibrate harmonically on a rigid slab, with imaginary modes and those under 50 cm⁻¹ raised to that, which understates the entropy of what is loosely bound. They leave out the layer's own vibrations and the entropy of its arrangements. The products apart have no energy here, so no rise to them is counted.", "°C": [200, 300, 400], "forward": {"rev-vdW-DF2_zero_point_change_to_the_top_eV": -0.02, "rev-vdW-DF2_prefactor_over_the_top_at_300_°C_per_s": "7.5e+12", "log10_rate_constant_per_s": {"rev-vdW-DF2": [11.9, 12.1, 12.3], "r²SCAN+rVV10": [12.1, 12.3, 12.4], "optB88-vdW": [11.8, 12.0, 12.1], "RPBE": [11.8, 12.1, 12.2], "range": [0.3, 0.3, 0.3], "range_without_RPBE": [0.3, 0.3, 0.3]}}, "from_the_gas": {"about": "Of an ideal gas that is trapped at every collision, and then either leaves or takes this step, on 15 sites a nm². It assumes a free way to where the path begins, which may be a ready hole in the layer, so the real chance may be orders of magnitude lower.", "collisions_per_site_and_s_at_10_Pa": [4900.0, 4500.0, 4100.0], "log10_chance_per_collision_if_the_way_in_is_free": {"rev-vdW-DF2": [0.0, 0.0, 0.0], "r²SCAN+rVV10": [0.0, 0.0, 0.0], "optB88-vdW": [0.0, 0.0, 0.0], "RPBE": [-7.3, -7.4, -7.5], "range": [7.3, 7.4, 7.5], "range_without_RPBE": [0.0, 0.0, 0.0]}}}, "in_rev-vdW-DF2": {"apart": {"Ru(dmbd)(CO)3*": "Ru to 4 Ru; C to 2 Ru (×2); O to 1 Ru; C to 1 Ru; O to 2 Ru"}, "along_the_path": {"before": {"eV_against_the_top_on_the_structures_mesh": -0.08, "parting_Ru1–C22_Å": 2.19, "bonded": "Ru to 4 Ru; C to 2 Ru (×2); O to 1 Ru; C to 1 Ru; O to 2 Ru"}, "top": {"eV_against_the_top_on_the_structures_mesh": 0.0, "parting_Ru1–C22_Å": 2.5, "bonded": "Ru to 5 Ru; C to 2 Ru; O to 1 Ru (×2); C to 1 Ru; C to 3 Ru"}, "after": {"eV_against_the_top_on_the_structures_mesh": -0.47, "parting_Ru1–C22_Å": 3.24, "bonded": "Ru to 5 Ru; C to 1 Ru (×2); C to 2 Ru; O to 1 Ru (×2); C to 4 Ru"}}, "at_the_top": {"bonds_to_the_slab_Å": {"Ru1–Ru(s)": [2.83, 2.89, 2.9, 2.92, 3.04], "C18–Ru(s)": [2.04, 2.35], "O19–Ru(s)": [2.19], "C20–Ru(s)": [1.99], "C22–Ru(s)": [2.01, 2.02, 2.52], "O23–Ru(s)": [2.34]}, "own_bonds_Å": {"Ru1–C2": 2.26, "Ru1–C5": 2.3, "C2–C5": 1.43, "C5–C6": 1.5, "Ru1–C10": 2.27, "C5–C10": 1.43, "Ru1–C11": 2.22, "C10–C11": 1.43, "C10–C14": 1.5, "Ru1–C18": 2.0, "C18–O19": 1.24, "Ru1–C20": 2.12, "C20–O21": 1.19, "Ru1–C22": 2.5, "C22–O23": 1.26}, "bader_charge_e": -0.92, "bader_charges_e": {"Ru1": 0.57, "C2": -0.15, "C5": -0.05, "C6": 0.03, "C10": -0.05, "C11": -0.14, "C14": 0.03, "C18": 0.5, "O19": -1.08, "C20": 0.74, "O21": -1.1, "C22": 0.38, "O23": -1.09}, "work_function_eV": {"the_layer_alone": 5.87, "with_it": 5.05}, "wavenumbers_cm-1": "100i 51 61 91 107 118 146 170 173 185 199 217 220 221 244 263 321 325 332 347 351 388 407 423 434 443 456 463 480 491 501 572 581 724 782 798 907 954 958 990 991 998 1006 1014 1182 1271 1334 1362 1365 1368 1399 1421 1430 1450 1459 1461 1468 1472 1741 2939 2940 3010 3016 3034 3036 3048 3065 3118 3119", "to_the_nearest_spectators_Å": ["H4–O(l) 2.41", "H12–O(l) 2.62", "H15–O(l) 2.72"], "structure_Å": "Ru1 0.00 0.00 1.09; C2 1.59 -0.10 2.70; H3 1.92 -1.14 2.68; H4 2.40 0.64 2.74; C5 0.37 0.26 3.34; C6 0.30 1.46 4.23; H7 -0.67 1.97 4.20; H8 0.46 1.12 5.26; H9 1.09 2.18 3.99; C10 -0.76 -0.60 3.14; C11 -0.54 -1.76 2.32; H12 -1.43 -2.35 2.08; H13 0.37 -2.34 2.42; C14 -2.10 -0.33 3.76; H15 -2.89 -0.91 3.27; H16 -2.05 -0.64 4.81; H17 -2.37 0.74 3.73; C18 -1.94 0.35 0.73; O19 -2.81 1.06 1.25; C20 -0.10 2.11 1.28; O21 -0.76 2.86 1.93; C22 1.56 -1.74 0.20; O23 1.87 -2.74 0.89; Ru(s) 0.63 -1.18 -1.49; Ru(s) -0.66 1.23 -1.61; Ru(s) -1.96 -1.02 -0.78; Ru(s) 2.57 -0.02 -0.12; Ru(s) 1.31 2.33 -0.10; Ru(s) -3.36 1.33 -0.85; Ru(s) 3.93 -2.50 -0.17; O(l) 3.08 1.73 0.69; O(l) -2.65 -4.54 1.30; O(l) -4.24 -2.10 1.23"}}, "notes": ["Ru(dmbd)(CO)3* is bound differently on the clean face (Ru to 5 Ru; C to 2 Ru (×2); C to 1 Ru (×2); O to 1 Ru (×2)), so the two faces' values are of unlike states.", "The two faces' tops are bound in unlike ways, so their difference includes a change of path.", "Where a top lies below the reactants or the products, the barrier is only the rise to the higher of those."], "doubts": ["Some of these results are doubtful; see the notes after them."], "notes_on_the_results": {"doubts": ["On PET-MAD 18 of 112 starts of Ru(dmbd)(CO)3* on the clean face broke up, so it may split as it lands. Its state is only the lowest that stayed whole."]}, "run_times": ["a search for a fragment's layers with the learned potential PET-MAD (140 atoms): 4,876 s on 16 vCPUs (AMD EPYC).", "anneals by molecular dynamics, and relaxations with a learned potential, and not DFT (110 atoms): 48 s on one shared H100.", "relaxations with a learned potential, and not DFT (110 atoms): 1 s on one shared H100.", "rev-vdW-DF2 relaxation of a slab in our DFT code, 5 runs (110 atoms): 99 to 188 s each on 16 vCPUs (AMD EPYC).", "rev-vdW-DF2 single point on a slab in our DFT code, with a search for lower electronic states, 4 runs (110 to 133 atoms): 81 to 3,758 s each on 16 vCPUs (AMD EPYC, Intel Xeon).", "a search for a fragment's poses with the learned potential PET-MAD (123 atoms): 3,363 s on 16 vCPUs (Intel Xeon).", "a search for a step's saddles with the learned potential PET-MAD, 3 runs (123 to 133 atoms): 1,480 to 2,781 s each on 16 vCPUs (Intel Xeon).", "a search for a fragment's poses among spectators with the learned potential PET-MAD (133 atoms): 1,035 s on 16 vCPUs (AMD EPYC).", "rev-vdW-DF2 search for a saddle and its ends in our DFT code, with the learned potential PET-MAD choosing the steps (133 atoms): 4,208 s on 16 vCPUs (Intel Xeon).", "r²SCAN+rVV10 single point on a slab in our DFT code, with a search for lower electronic states, 2 runs (110 to 133 atoms): 310 to 335 s each on 16 vCPUs (AMD EPYC).", "optB88-vdW single point on a slab in our DFT code, with a search for lower electronic states, 2 runs (110 to 133 atoms): 87 to 96 s each on 16 vCPUs (AMD EPYC).", "RPBE single point on a slab in our DFT code, with a search for lower electronic states, 2 runs (110 to 133 atoms): 61 to 65 s each on 16 vCPUs (AMD EPYC).", "rev-vdW-DF2 force constants of an adsorbate by finite differences in our DFT code, 4 runs (133 atoms): 1,409 to 4,691 s each on 16 vCPUs (AMD EPYC, Intel Xeon)."]}